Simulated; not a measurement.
{"formula": "Mg2Cu", "space_group": "Fddd", "property": "Seebeck coefficient against doping and temperature", "of": {"carriers": "holes"}, "method": {"name": "Boltzmann equation at a constant relaxation time, on r²SCAN's bands with spin–orbit coupling", "program": "The DFT code and BoltzTraP2 26.3.1", "known_error": "In our tests on six undoped semimetals at 300 K, it had the wrong sign in four, and missed the measured coefficients by 9 to 177 μV/K. In later tests with the DFT code on ScAs and WSi₂, whose bands overlap by over 1 eV, it had the right signs, and missed their small coefficients by up to 7 μV/K. Our only test on a doped crystal whose bands overlap by over 0.1 eV in r²SCAN was Cu₃SbSe₄, which is really a semiconductor, and there it missed measured coefficients by up to 340 μV/K."}, "notes": ["Each mass is that of one parabolic band with as many holes and the same conductivity or Seebeck coefficient. Those are of the holes alone, and count the undoped crystal's own among them.", "The values without an axis are for grains of all orientations side by side.", "While one sign of carrier conducts, the coefficient depends on how the relaxation time changes with energy, and not on its length. The second set of values has scattering in proportion to the density of states, which in doped crystals missed measurements by more, nearly always falling short, and sometimes had the wrong sign. Among undoped semimetals it had the measured sign in CoSi, NbP, NbAs, TaAs and ScAs, but on r²SCAN's bands not in Fe₂VAl.", "Doping only moves the Fermi level in the static crystal's bands, which is crude at 10²¹ per cm³. Phonon drag and polarons are left out, and whether the crystal can be so doped or so heated isn't calculated."], "caution": "Some of these results are doubtful; see the notes after them.", "structure": {"origin_choice": 2, "cell": {"a": 5.221, "b": 8.96, "c": 18.2}, "sites": [["Mg", "16f", 0.125, 0.2909, 0.125], ["Mg", "16g", 0.125, 0.125, 0.5413], ["Cu", "16g", 0.125, 0.125, 0.2515]], "relaxed_in": "r²SCAN", "starting_structure": "a measured one from the Crystallography Open Database"}, "values": {"seebeck_coefficient_microvolt_per_K": null}, "ground_state": {"method": "r²SCAN", "program": "dft", "energy_above_hull_meV_per_atom": 0, "magnetic_order": "none"}, "notes_on_the_results": {"notes": ["The interpolation misses further points by about 40 meV and puts a band edge 71 meV beyond every calculated level, which is more than our check allows. So the figures are only a guide, and aren't counted as this crystal's values.", "The undoped crystal's own electrons and holes change the coefficient by 10 μV/K or more up to 10²¹ per cm³ at 300 K, up to 10²¹ at 600 K and up to 10²¹ at 900 K, and the second set's often at heavier doping and lower temperature too. Those values, of which some even have their sign reversed, hang on the overlap, and on giving electrons and holes the same relaxation time. r²SCAN can close a real gap.", "The bands have an overlap of 1.60 eV, against an overlap of 1.48 eV without spin–orbit coupling. A narrow gap or an overlap can change much with the method, and these results with it.", "Within 0.3 eV of their top, the valence bands have maxima at a point near k = (0.19, 0, 0.24) (4 valleys), at a point near k = (0.17, 1, 0.19) (4 valleys, 0.20 eV lower), at a point near k = (0.06, 0.2, 0.99) (4 valleys, 0.21 eV lower) and at a point near k = (0.18, 0.51, 0.01) (4 valleys, 0.27 eV lower). Here k is in the reciprocal axes of the conventional cell. Valleys with a barrier of under 15 meV between them count as one.", "BoltzTraP2 interpolated the bands from 764 k-points that symmetry leaves distinct, and misses further points in and around the overlap by about 40 meV.", "If the real crystal has a gap, even HSE06 may leave it too narrow or closed, since the structure was relaxed without one, which can move the bonds that set it.", "The undoped values hang on the overlap, and the coefficient above all on the assumption that electrons and holes have the same relaxation time. At 300 and 600 K the two sets disagree even in its sign, so the bands alone don't settle it.", "No doping that was calculated gives the coefficient the carriers' own sign, so they have no power factor."]}, "run_times": {"this_property": ["r²SCAN+SOC single point with band energies, 6 runs (12 atoms, 256 k-points): from 30 s (bands at 40 k-points) to 61 s (bands at 239 k-points) on 16 vCPUs (AMD EPYC), summing to 4.5 min.", "BoltzTraP2, band interpolation and Boltzmann transport (12 atoms, 13 bands, 764 irreducible k-points): 19 s on 4 vCPUs (AMD EPYC).", "BoltzTraP2, band interpolation and search for valleys (12 atoms, 13 bands, 764 irreducible k-points): 14 s on 4 vCPUs (AMD EPYC).", "Together these used 74 vCPU-minutes."]}}